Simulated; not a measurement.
{"formula": "C18H17N3", "space_group": "P-1", "property": "refractive index and optical absorption", "method": {"name": "r²SCAN+rVV10 by independent particles, moved to HSE06's gap, without excitons, local fields, phonons or spin–orbit coupling", "program": "dft", "known_error": "In our tests on three crystals of molecules or rare-gas atoms the refractive index was 6 to 9% too high, partly because their relaxed cells are denser than the measured ones."}, "notes": ["Local fields, which are strong in a molecule or a molecular ion, would lower the index most along its bonds, and can halve the birefringence.", "The onsets rest on HSE06's gap, which is too narrow in such crystals, and leave out excitons, which lower a real edge and so take back much of that error, or reverse it. In our two tests, that gap lay 0.3 and 0.4 eV above the measured edge of absorption.", "Coordinates of k are in the reciprocal axes of the conventional cell."], "caution": "The crystal's structure or ground state is in some doubt; see the notes after the results.", "structure": {"cell": {"a": 8.429, "b": 9.398, "c": 9.498, "alpha": 90.21, "beta": 70.42, "gamma": 87.38}, "sites": [["C", "2i", 0.0055, 0.097, 0.1475], ["C", "2i", 0.0272, 0.0046, 0.7475], ["C", "2i", 0.0437, 0.8084, 0.3964], ["C", "2i", 0.0627, 0.3621, 0.3417], ["C", "2i", 0.0765, 0.6958, 0.9763], ["C", "2i", 0.0969, 0.9022, 0.2817], ["C", "2i", 0.1021, 0.6218, 0.553], ["C", "2i", 0.1225, 0.8031, 0.8704], ["C", "2i", 0.1551, 0.7057, 0.4276], ["C", "2i", 0.1989, 0.596, 0.9857], ["C", "2i", 0.2064, 0.5114, 0.5818], ["C", "2i", 0.2801, 0.9085, 0.1904], ["C", "2i", 0.3293, 0.6862, 0.3177], ["C", "2i", 0.3633, 0.607, 0.8902], ["C", "2i", 0.3984, 0.7182, 0.7892], ["C", "2i", 0.4011, 0.8297, 0.2573], ["C", "2i", 0.4232, 0.9176, 0.3844], ["C", "2i", 0.4265, 0.1957, 0.8631], ["H", "2i", 0.0534, 0.3086, 0.9508], ["H", "2i", 0.0889, 0.1883, 0.5356], ["H", "2i", 0.1334, 0.1123, 0.0751], ["H", "2i", 0.1578, 0.0162, 0.6791], ["H", "2i", 0.167, 0.5112, 0.0658], ["H", "2i", 0.2981, 0.8642, 0.0786], ["H", "2i", 0.3129, 0.0202, 0.1739], ["H", "2i", 0.3027, 0.9455, 0.4708], ["H", "2i", 0.3209, 0.6202, 0.2251], ["H", "2i", 0.3406, 0.2532, 0.8164], ["H", "2i", 0.3745, 0.0928, 0.9019], ["H", "2i", 0.414, 0.6286, 0.3657], ["H", "2i", 0.4333, 0.2563, 0.9593], ["H", "2i", 0.4634, 0.5317, 0.8921], ["H", "2i", 0.4866, 1.015, 0.3418], ["H", "2i", 0.5007, 0.8566, 0.4371], ["H", "2i", 0.4737, 0.2711, 0.2865], ["N", "2i", 0.1973, 0.3504, 0.2542], ["N", "2i", 0.2827, 0.814, 0.7786], ["N", "2i", 0.2876, 0.4179, 0.6061]], "relaxed_in": "r²SCAN+rVV10", "starting_structure": "a measured one from the Crystallography Open Database"}, "values": {"refractive_index_at_long_wavelengths": 2.03, "electronic_permittivity": 4.12, "refractive_index_at_589_nm": 2.68, "refractive_index_at_589_nm_by_polarisation": {"at 47° from b": 1.58, "at 38° from a": 1.91, "at 44° from b": 3.92}, "birefringence_at_long_wavelengths": 1.025, "birefringence_at_589_nm": 2.338, "abbe_number": null, "onset_of_direct_absorption_at_1_per_μm_eV": 2.33, "onset_above_band_gap_eV": 0.02, "onset_of_direct_absorption_at_10_per_μm_eV": 2.33, "direct_absorption_at_589_nm_per_μm": 0, "efficiency_of_an_ideal_solar_cell_0.5_μm_thick_by_direct_absorption_percent": 15.3}, "ground_state": {"method": "r²SCAN+rVV10", "program": "dft", "energy_above_hull_meV_per_atom": 211, "magnetic_order": "none"}, "notes_on_the_results": {"notes": ["Every transition is moved up by 0.53 eV, which makes the least direct gap 2.33 eV, as in HSE06. That is also its band gap, to within 0.02 eV.", "The transition across r²SCAN+rVV10's least direct gap, at the zone-boundary point k = (0.5, 0.5, 0.5), is allowed: its Kane energy 2|p|²/m is 2.10 eV, as a mean over polarisations.", "Some polarisation reaches 1 per μm at 2.33 eV, and at 3.53 eV all of them do, a spread of 1.19 eV. The first polarisation lies at 44° from c and the last at 21° from c, 56° apart.", "Up to 9 eV, the mean ε₂, smoothed by 0.1 eV, has 5 peaks, of which the lowest in energy and the most prominent are 8.4 at 2.5 eV, 0.86 at 3.8 eV, 2.1 at 6.2 eV and 2.2 at 8.0 eV.", "The mean index doesn't rise from 656 nm to 486, where it is 2.40 and 2.33, so it has no Abbe number.", "Sunlight (AM1.5G) offers 8.8 mA/cm² above the band gap of 2.31 eV, of which a film 500 nm thick on a mirror, with no reflection at its front, absorbs 8.2. With only the radiative loss of a perfect absorber with that gap, a film's efficiency would be 15.3%.", "The remaining notes are on the crystal's structure and ground state.", "In our tests on crystals of molecules, so narrow a gap in r²SCAN+rVV10 was typically 25 to 40% narrower than HSE06's, which may itself be too narrow."]}, "run_times": {"this_property": ["HSE06 single point with band energies (76 atoms, 12 k-points, bands at 6 k-points): 65 s on 32 vCPUs (Intel Xeon).", "r²SCAN+rVV10 single point with independent-particle optics (76 atoms, 24 k-points, 280 bands, k·p interpolation between the k-points): 74 s on 16 vCPUs (Intel Xeon).", "r²SCAN+rVV10 single point with independent-particle optics (76 atoms, 24 k-points, 1 k-point for the optics, 97 empty bands): 58 s on 16 vCPUs (Intel Xeon).", "Together these used 70 vCPU-minutes."]}}